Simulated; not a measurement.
{"formula": "C10H10F4N3NbO", "space_group": "Cc", "property": "band gap", "method": {"name": "HSE06, without phonons or spin–orbit coupling, but for the values that name the coupling", "program": "dft", "known_error": "In our tests on 25 oxides of early transition metals to which it gave 2 to 4 eV, HSE06 missed the measured gap, mostly an edge of absorption, by 0.4 eV on average, and was usually too wide."}, "notes": ["Coordinates of k are in the reciprocal axes of the conventional cell."], "values": {"band_gap_eV": 3.57, "gap_type": "indirect", "valence_top_at": "zone-boundary point k = (0.5, 0.5, 0)", "conduction_bottom_at": "zone-boundary point k = (1, 0, 0)", "least_direct_gap_eV": 3.82, "least_direct_gap_at": "zone-boundary point k = (1, 0, 0)", "band_gap_with_spin_orbit_eV": 3.57}, "structure": {"cell": {"a": 20.163, "b": 3.96, "c": 14.921, "beta": 108.6}, "sites": [["Nb", "4a", -0.0051, 0.1865, -0.0076], ["C", "4a", 0.101, 0.3873, 0.3101], ["C", "4a", 0.1161, 0.4246, 0.7413], ["C", "4a", 0.1554, 0.2746, 0.3884], ["C", "4a", 0.1864, 0.3555, 0.7535], ["C", "4a", 0.2233, 0.3501, 0.3929], ["C", "4a", 0.2664, 0.0663, 0.6836], ["C", "4a", 0.2746, 0.1288, 0.1093], ["C", "4a", 0.3412, 0.2119, 0.1099], ["C", "4a", 0.3895, 0.0806, 0.7556], ["C", "4a", 0.3998, 0.1081, 0.1843], ["O", "4a", 0.4955, 0.137, -0.0073], ["N", "4a", 0.2024, 0.1621, 0.6855], ["N", "4a", 0.2391, 0.4676, 0.8267], ["N", "4a", 0.3243, 0.1627, 0.754], ["H", "4a", 0.0475, 0.323, 0.3032], ["H", "4a", 0.0754, 0.33, 0.6799], ["H", "4a", 0.1442, 0.1249, 0.4425], ["H", "4a", 0.1608, 0.0689, 0.6321], ["H", "4a", 0.2283, 0.2092, 0.0532], ["H", "4a", 0.268, 0.2602, 0.4501], ["H", "4a", 0.3141, 0.308, 0.8067], ["H", "4a", 0.3486, 0.3592, 0.0524], ["H", "4a", 0.4312, 0.1765, 0.8153], ["H", "4a", 0.4519, 0.1768, 0.186], ["F", "4a", 0.0053, 0.1213, 0.8701], ["F", "4a", 0.0969, 0.1355, 0.046], ["F", "4a", 0.3954, 0.374, 0.4367], ["F", "4a", 0.4893, 0.38, 0.6171]], "relaxed_in": "r²SCAN+rVV10", "starting_structure": "a measured one from the Crystallography Open Database"}, "ground_state": {"method": "r²SCAN+rVV10", "program": "dft", "energy_above_hull_meV_per_atom": 167, "band_gap_eV": 2.91, "magnetic_order": "none"}, "notes_on_the_results": {"notes": ["Spin–orbit coupling doesn't change the gap in r²SCAN on this structure, and so is taken not to change HSE06's.", "The remaining notes are on the crystal's structure and ground state.", "Its volume ends 6% smaller than in the measured structure from which it began. The calculation leaves out thermal and zero-point expansion."]}, "run_times": {"this_property": ["HSE06 single point with band energies (58 atoms, 24 k-points, bands at 4 k-points): 83 s on 32 vCPUs (AMD EPYC).", "r²SCAN single point, 2 runs (58 atoms): 15 s (24 k-points) and 36 s (80 k-points) on 16 vCPUs (AMD EPYC).", "r²SCAN single point with band energies, 3 runs (58 atoms, 24 k-points): from 16 s (bands at 10 k-points) to 42 s (bands at 50 k-points) on 16 vCPUs (AMD EPYC), summing to 93 s.", "r²SCAN+SOC single point with band energies (58 atoms, 24 k-points, with a search for the band edges over many further k-points): 2.5 min on 16 vCPUs (AMD EPYC).", "Together these used 2.0 vCPU-hours.", "Of these, the runs added for a study of the band edges with spin–orbit coupling (methods run: r²SCAN, r²SCAN+SOC) used 78 vCPU-minutes.", "A calculation may also rest on runs that weren't added for it."]}}